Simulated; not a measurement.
{"conductor": "Mo (bcc)", "space_group": "Im-3m (229)", "shape": "a free-standing (100) film", "atoms_in_the_bare_cut's_repeat": "Mo7", "cover_on_the_upper_face": "H", "nominal_thickness_nm_at_r²SCAN's_lattice": 1.1, "series": ["The (100) films of Mo (bcc), with H on the upper face", "Covers on the 1.10 nm (100) film of Mo (bcc)"], "about": "The ballistic conductance counts the channels that are open along the current, with the atoms at rest. It's the most that this perfect periodic structure could pass, with ideal contacts, and isn't a resistivity: a real line conducts far less once it's longer than a mean free path, and roughness can scatter its surface's states most.", "method": "Plane-wave PAW DFT in VASP, in r²SCAN, PBEsol and RPBE, at 450 eV, with the datasets H and Mo_pv, about 13 Å of vacuum and no dipole correction. The structure is r²SCAN's, and in PBEsol and RPBE it's scaled evenly to that method's own bulk volume, without being relaxed again. The self-consistent run, which gives the work function, has a Gaussian smearing of 0.06 eV, and k-points that span 60 Å or more. In its fixed potential we took the bands and their slopes at 1833 k-points in r²SCAN, on a mesh that is 3 times as fine near the Fermi level. Our own script then continued each level linearly across its cell of that mesh, found the chemical potential at 300 K, and averaged the number of open channels over the electrons' energies. The bulk's values are calculated likewise, along the same direction. The nominal thickness is that of a layer that holds the conductor's atoms at the bulk's mean volume for an atom. The adsorption energy is over the bare film and half of a molecule of H2, at 0 K and with no zero-point energy, so a negative one binds. 1 fΩ m² is 10⁻¹⁵ Ω m², and one quantum is 77.5 µS.", "structure_found_by": "It's a flat cut through the crystal. It keeps r²SCAN's bulk lattice along its plane, in the shortest repeat. PBEsol relaxed all its atoms, both as cut and from a shaken start with no symmetry. The shaken one ended no lower, to within 4 meV, so r²SCAN then relaxed the other. Longer repeats and other packings weren't searched, so it needn't be the lowest form, and a real film might reconstruct or break up. One H atom in each repeat was then set on the upper face at 6 places in turn, and the whole film was shaken and relaxed in PBEsol. Those ended up to 0.04 eV apart, and r²SCAN relaxed the lowest, in any symmetry that it nearly had and that cost it no energy. It did the same for the next that was over 0.02 eV higher, and this is the lower of the two. Other coverages, other orders and starts beneath the face weren't tried. The cover has one atom in each repeat of the bare film, or 10.1 per nm². It's perfectly ordered, so it changes the bands but scatters nothing. Its atoms lie 3.2 Å apart, in rows that are 3.2 Å apart and run at 0° to [001] and 45° to [011]. r²SCAN's relaxation has 0.1 eV of smearing, and k-points that span 40 Å or more. With those it also tried a start with parallel moments and one with mixed signs. No moment of 0.1 μB stayed that lowers the cell by 3 meV, so the final runs start with no spin. r²SCAN was also searched again with its final run's settings, from parallel and mixed moments, and the lowest settled state is taken if it's over 3 meV lower, in that method alone and with no further relaxation. The bare film, with which it's compared, is magnetic.", "tests": "Our sums gave free electrons' exact conductance within 1% in one, two and three dimensions, but they can miscount at a node or a small gap, usually upwards, unless the mesh there is very fine. Several metals' bulk conductances are within about 1% of those that a second code, our DFT code, gave by another method, and CoSi's and CuAl2's within 3%. A finer mesh moved most tested bulks' by at most about 1%. In seven films, of Cu, Ru, Mo, NiAl, MoP, CoSi and NbAs, a cutoff of 600 eV, 5 Å more vacuum, denser k-points or a finer mesh for the bands moved r²SCAN's conductance by at most 1.1%, its excess energy by 0.4% and its work function by 0.03 eV (0.7%). ", "lab_check": "The conductance hasn't been checked against measurements. The work functions missed our check, on 24 clean faces of ten elements, in films of 1.5 nm or more, against Derry, Kern and Worth's recommended values (as arXiv:1902.07811 quotes them). On average r²SCAN's were 0.28 eV (5.9%) off, PBEsol's 0.20 eV (4.2%) and RPBE's 0.41 eV (8.7%), mostly too low, where our mark was 5%. Their changes between faces were 38 to 43% off, against a mark of 35%, though about 89% had the right sign.", "doubts": ["Some of these results are doubtful; see the notes after them."], "results": {"r²SCAN": {"ballistic_conductance_along": {"[001]": {"in_quanta_of_2e2_over_h_per_nm_of_width": 12.5, "per_area_of_the_cross_section_per_fOhm_m2": 0.875, "the_bulk's_per_fOhm_m2": 1.23, "over_the_bulk's": 0.71, "over_the_bare_film's": 0.979, "quanta_with_the_chemical_potential_shifted_by_eV": {"-0.2": 11.1, "-0.1": 11.7, "+0.1": 13.1, "+0.2": 13.4}, "conductivity_over_the_bulk's_if_all_states_had_one_lifetime": 0.38}, "[011]": {"in_quanta_of_2e2_over_h_per_nm_of_width": 11.8, "per_area_of_the_cross_section_per_fOhm_m2": 0.827, "the_bulk's_per_fOhm_m2": 1.15, "over_the_bulk's": 0.719, "over_the_bare_film's": 0.887, "quanta_with_the_chemical_potential_shifted_by_eV": {"-0.2": 11.9, "-0.1": 11.9, "+0.1": 12.0, "+0.2": 12.2}, "conductivity_over_the_bulk's_if_all_states_had_one_lifetime": 0.341}}, "density_of_states_at_the_chemical_potential_per_eV_and_atom_of_the_conductor": 0.816, "the_bulk's_density_of_states": 0.543, "mean_of_the_two_faces'_work_functions_eV": 4.23, "adsorption_energy_eV_per_atom": -0.72}, "PBEsol": {"lengths_scaled_by": 0.992, "ballistic_conductance_along": {"[001]": {"in_quanta_of_2e2_over_h_per_nm_of_width": 13.6, "per_area_of_the_cross_section_per_fOhm_m2": 0.965, "the_bulk's_per_fOhm_m2": 1.31, "over_the_bulk's": 0.736, "over_the_bare_film's": 0.877, "quanta_with_the_chemical_potential_shifted_by_eV": {"-0.2": 11.5, "-0.1": 12.4, "+0.1": 13.2, "+0.2": 13.1}, "conductivity_over_the_bulk's_if_all_states_had_one_lifetime": 0.406}, "[011]": {"in_quanta_of_2e2_over_h_per_nm_of_width": 13.1, "per_area_of_the_cross_section_per_fOhm_m2": 0.926, "the_bulk's_per_fOhm_m2": 1.23, "over_the_bulk's": 0.75, "over_the_bare_film's": 0.819, "quanta_with_the_chemical_potential_shifted_by_eV": {"-0.2": 12.3, "-0.1": 12.7, "+0.1": 12.5, "+0.2": 12.2}, "conductivity_over_the_bulk's_if_all_states_had_one_lifetime": 0.364}}, "density_of_states_at_the_chemical_potential_per_eV_and_atom_of_the_conductor": 0.885, "the_bulk's_density_of_states": 0.584, "mean_of_the_two_faces'_work_functions_eV": 4.41, "adsorption_energy_eV_per_atom": -0.78}, "RPBE": {"lengths_scaled_by": 1.0062, "ballistic_conductance_along": {"[001]": {"in_quanta_of_2e2_over_h_per_nm_of_width": 12.8, "per_area_of_the_cross_section_per_fOhm_m2": 0.895, "the_bulk's_per_fOhm_m2": 1.25, "over_the_bulk's": 0.718, "over_the_bare_film's": 0.867, "quanta_with_the_chemical_potential_shifted_by_eV": {"-0.2": 10.8, "-0.1": 11.9, "+0.1": 13.0, "+0.2": 13.0}, "conductivity_over_the_bulk's_if_all_states_had_one_lifetime": 0.392}, "[011]": {"in_quanta_of_2e2_over_h_per_nm_of_width": 12.2, "per_area_of_the_cross_section_per_fOhm_m2": 0.853, "the_bulk's_per_fOhm_m2": 1.17, "over_the_bulk's": 0.731, "over_the_bare_film's": 0.806, "quanta_with_the_chemical_potential_shifted_by_eV": {"-0.2": 11.6, "-0.1": 12.2, "+0.1": 12.1, "+0.2": 12.0}, "conductivity_over_the_bulk's_if_all_states_had_one_lifetime": 0.35}}, "density_of_states_at_the_chemical_potential_per_eV_and_atom_of_the_conductor": 0.906, "the_bulk's_density_of_states": 0.602, "mean_of_the_two_faces'_work_functions_eV": 4.13, "adsorption_energy_eV_per_atom": -0.52}}, "agreement_on_the_conductance_per_area": {"[001]": {"range_across_methods_as_percent_of_their_mean": 10, "it_is": "below the bulk's in every method"}, "[011]": {"range_across_methods_as_percent_of_their_mean": 11, "it_is": "below the bulk's in every method"}}, "inside_the_film": {"about": "In r²SCAN. The shares of the conductance along [001] weigh each state by its projections on the atoms' spheres, which favour d orbitals.", "layers": 7, "spacings_of_the_top_layers_in_the_bulk_and_here_A": [[1.577, 1.495], [1.577, 1.569], [1.577, 1.572]], "the_cover": {"atoms_per_nm2": 10.1, "height_over_the_conductor's_highest_atom_A": 1.04, "bonds_within_1.25_times_its_shortest_A": {"Mo": [1.89, 1.89]}, "percent_of_the_conductance": 0.3}, "percent_of_the_conductance_by_layer_from_the_top": [["Mo", 24.7], ["Mo", 6.0], ["Mo", 10.4], ["Mo", 6.6], ["Mo", 13.1], ["Mo", 6.8], ["Mo", 32.0]]}, "structure_in_r²SCAN": {"repeat_A": [[3.1541, 0.0, 0.0], [0.0, 3.1541, 0.0]], "currents'_directions": {"[001]": [1.0, 0.0, 0.0], "[011]": [0.707, -0.707, 0.0]}, "atoms_A": [["Mo", 0.043, 0.013, 7.582], ["Mo", 1.62, 1.59, 8.965], ["Mo", 0.043, 0.013, 10.58], ["Mo", 1.62, 1.59, 12.156], ["Mo", 0.043, 0.013, 13.728], ["Mo", 1.62, 1.59, 15.297], ["Mo", 0.043, 0.013, 16.792], ["H", 0.043, 1.59, 17.837]]}, "notes_on_the_results": {"doubts": ["Of the bare film. It has moments in r²SCAN, unlike the bulk in these runs. r²SCAN tends to overestimate a metal's moments, so they may be too large or spurious.", "Of the bare film. The methods differ by over half on the largest moment, which is part of their spread."]}, "run_times": ["r²SCAN relaxation of a bulk crystal, in VASP, 2 runs (1 atoms): 13 to 24 s each on 16 vCPUs (AMD EPYC).", "r²SCAN bands of a bulk crystal, in VASP (1 atoms): 185 s on 16 vCPUs (AMD EPYC).", "PBEsol relaxation of a bulk crystal, in VASP, 2 runs (1 atoms): 6 to 12 s each on 16 vCPUs (AMD EPYC).", "PBEsol bands of a bulk crystal, in VASP (1 atoms): 104 s on 16 vCPUs (AMD EPYC).", "RPBE relaxation of a bulk crystal, in VASP, 2 runs (1 atoms): 9 to 10 s each on 16 vCPUs (AMD EPYC).", "RPBE bands of a bulk crystal, in VASP (1 atoms): 79 s on 16 vCPUs (AMD EPYC).", "PBEsol relaxation of a film, in VASP, 10 runs (7 to 8 atoms): 55 to 1,571 s each on 16 vCPUs (AMD EPYC, Intel Xeon).", "r²SCAN relaxation of a film, in VASP, 4 runs (7 to 8 atoms): 299 to 798 s each on 16 vCPUs (AMD EPYC).", "r²SCAN single point of a film, in VASP, 12 runs (7 to 8 atoms): 236 to 4,114 s each on 16 vCPUs (AMD EPYC, Intel Xeon).", "r²SCAN bands of a film, in VASP, 2 runs (7 to 8 atoms): 6,568 to 15,902 s each on 16 vCPUs (AMD EPYC, Intel Xeon).", "r²SCAN single point of a bulk crystal, in VASP (1 atoms): 25 s on 16 vCPUs (Intel Xeon).", "PBEsol bands of a film, in VASP, 2 runs (7 to 8 atoms): 3,608 to 4,039 s each on 16 vCPUs (AMD EPYC).", "PBEsol single point of a film, in VASP, 2 runs (7 atoms): 162 to 195 s each on 16 vCPUs (AMD EPYC, Intel Xeon).", "PBEsol single point of a bulk crystal, in VASP (1 atoms): 27 s on 16 vCPUs (Intel Xeon).", "RPBE bands of a film, in VASP, 2 runs (7 to 8 atoms): 2,776 to 2,796 s each on 16 vCPUs (AMD EPYC, Intel Xeon).", "RPBE single point of a film, in VASP, 2 runs (7 atoms): 262 to 286 s each on 16 vCPUs (AMD EPYC, Intel Xeon).", "RPBE single point of a bulk crystal, in VASP (1 atoms): 15 s on 16 vCPUs (AMD EPYC).", "r²SCAN relaxation of a molecule, in VASP, 2 runs (2 atoms): 26 to 31 s each on 16 vCPUs (AMD EPYC).", "r²SCAN single point of a molecule, in VASP (2 atoms): 12 s on 16 vCPUs (AMD EPYC).", "PBEsol relaxation of a molecule, in VASP, 2 runs (2 atoms): 6 to 11 s each on 16 vCPUs (AMD EPYC, Intel Xeon).", "PBEsol single point of a molecule, in VASP (2 atoms): 7 s on 16 vCPUs (AMD EPYC).", "RPBE relaxation of a molecule, in VASP, 2 runs (2 atoms): 6 to 25 s each on 16 vCPUs (AMD EPYC).", "RPBE single point of a molecule, in VASP (2 atoms): 8 s on 16 vCPUs (AMD EPYC)."]}